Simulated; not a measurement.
{"formula": "GdNi2As2", "space_group": "I4/mmm", "property": "Mössbauer parameters", "of": {"nucleus": "155Gd"}, "method": {"name": "r²SCAN", "program": "dft", "known_error": "In our tests its isomer shifts missed 17 measured ones by 0.02 mm/s on average, of a range of 0.7."}, "notes": ["The parameters are for atoms at rest. Velocities are for the γ ray of 86.5 keV. The coupling is eQVzz, for the ground level's tabulated quadrupole moment Q of +1270 mb (Stone, IAEA, INDC(NDS)-0833, 2021).", "The isomer shift is against a source in SmPd₃, from the density at the nucleus by a straight line that is fitted to the measured shifts of 17 sites. Thirteen of those sites are in closely related silicides, and none is in an oxide. In our tests on three metals, Vzz was 0.4 to 1.6 times the measured one.", "Spin–orbit coupling is left out, which can move the gradients at and beside Gd. In our tests it moved some heavy elements' by next to nothing, and Bi's in Bi₂Se₃ by over half.", "The gradients are those of the magnetic state, whose order, uneven filling of the orbitals or slight distortion can give a site a gradient or an asymmetry that the structure's symmetry forbids.", "The remaining notes are on the crystal's structure and ground state.", "A real form can lie above another if it is made at high pressure or temperature. DFT can also misrank two forms, as r²SCAN puts rutile above anatase, and hcp Co above bcc.", "r²SCAN can choose the wrong magnetic order in a metal."], "caution": "The crystal's structure or ground state is in some doubt; see the notes after the results.", "structure": {"cell": {"a": 4.035, "c": 9.872}, "sites": [["Gd", "2a", 0, 0, 0], ["Ni", "4d", 0, 0.5, 0.25], ["As", "4e", 0, 0, 0.3694]], "relaxed_in": "r²SCAN", "starting_structure": "a calculated one from the Materials Project"}, "values": {"sites": {"Gd": {"isomer_shift_mm_per_s": 0.68, "quadrupole_coupling_mm_per_s": -1.17, "Vzz_1e21_V_per_m2": -2.65, "asymmetry": 0.01, "Vzz_axis": "along c"}}}, "ground_state": {"method": "r²SCAN", "program": "dft", "energy_above_hull_meV_per_atom": 44, "magnetic_order": "antiferromagnetic"}, "notes_on_the_results": {"notes": ["No hyperfine field is given, since in our tests at Eu and Gd its contact part was 3 to 8 times the whole measured field.", "The remaining notes are on the crystal's structure and ground state.", "Another structure of this formula, one built by analogy with a form of SmNi₂As₂, in space group P4/nmm, lies 24 meV per atom below the crystal."]}, "run_times": {"this_property": ["r²SCAN single point with electric field gradients, 2 runs (10 atoms, spin-polarised): 89 s (1,152 k-points) and 3.6 min (2,800 k-points) on 16 vCPUs (AMD EPYC)."]}}